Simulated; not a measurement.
{"formula": "Ta3GeN", "space_group": "Cmcm", "property": "surface energy and work function", "of": {"face": "(0 0 1)", "terminations": ["TaGe, with Ta at 1.64 Å beneath it as cut", "Ta, with N at 0.41 Å beneath it as cut"]}, "method": {"name": "r²SCAN on a slab", "program": "dft", "known_error": "In our r²SCAN tests, work functions were 0.2 eV too low on average and up to 0.7 (37 faces of 16 crystals), and five elements' mean surface energies within 21% of measurement; compounds' are untested."}, "notes": ["The surface stress is rough: in our test on one face of a metal, it went from 0.8 to 1.9 N/m with the mesh and the thickness.", "The cut breaks 28.7 Ta–Ta (3.04 to 3.27 Å), 17.2 Ta–Ge (2.65 to 2.71 Å) and 5.7 Ta–N (2.11 Å) bonds per nm², for the two new faces together.", "The slab's two sides differ, so its energy and stress are their means, and any pair of numbers is in the order of the terminations.", "The slab is bare and stoichiometric. A learned potential (PET-OMat) chose its cut and starting positions, from which r²SCAN relaxed it, with its middle held. A reconstruction may have been missed, and no other thickness was tried.", "The values leave out spin–orbit coupling."], "structure": {"cell": {"a": 3.335, "b": 10.464, "c": 8.175}, "sites": [["Ta", "4c", 0, 0.051, 0.25], ["Ta", "8f", 0, 0.365, 0.0499], ["Ge", "4c", 0, 0.7454, 0.25], ["N", "4a", 0, 0, 0]], "relaxed_in": "r²SCAN", "starting_structure": "a calculated one from the Alexandria database", "slab": {"atoms": 20, "thickness_A": 16.4, "surface_cell": {"a": 3.33, "b": 5.49, "gamma": 72.3}}}, "values": {"mean_surface_energy_J_per_m2": 2.23, "work_function_eV": [3.8, 3.89], "mean_tensile_surface_stress_averaged_over_directions_N_per_m": 4.6, "outer_atoms_move_out_from_slab_middle_A": [{"Ta": -0.19, "Ge": 0.19}, {"Ta": -0.17}]}, "ground_state": {"method": "r²SCAN", "program": "dft", "energy_above_hull_meV_per_atom": 90, "magnetic_order": "none"}, "run_times": {"this_property": ["The learned potential PET-OMat, first guess at the structure, which DFT may not use (10 atoms): 12 s on 4 vCPUs (AMD EPYC).", "The learned potential PET-OMat, screening and relaxations of candidate slabs, 3 runs (at most 112 atoms): from 28 s (1 face) to 4.4 min (14 faces) on 16 vCPUs (AMD EPYC), summing to 5.5 min.", "r²SCAN relaxation in a fixed cell, 2 runs (cell with vacuum, 7 steps): 1.7 min (70 atoms, 20 k-points) and 1.7 min (50 atoms, 25 k-points) on 16 vCPUs (Intel Xeon).", "r²SCAN relaxation in a fixed cell (20 atoms, 121 k-points, cell with vacuum, 7 steps): 2.9 min on 4 vCPUs (Intel Xeon 6975P-C).", "r²SCAN single point, 4 runs: from 64 s (10 atoms, 1,512 k-points) to 4.1 min (50 atoms, 56 k-points, cell with vacuum) on 4 vCPUs, summing to 8.6 min.", "r²SCAN single point, 2 runs: 64 s (10 atoms, 1,638 k-points) and 65 s (70 atoms, 42 k-points, cell with vacuum) on 16 vCPUs (Intel Xeon).", "Together these used 3.7 vCPU-hours.", "These runs were for 3 cuts of its faces together."]}}